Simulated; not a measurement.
{"formula": "Ra2PuAmO6", "space_group": "Fm-3m", "property": "band gap", "method": {"name": "HSE06, without phonons or spin–orbit coupling", "program": "our DFT code", "known_error": "We have no test on such magnets, and in our tests on four magnetic dioxides of actinides HSE06 missed the measured gap by 0.3 eV on average."}, "notes": ["Whether the gap is direct is judged in the zone of the magnetic cell, which is twice as large as the crystal's primitive cell and folds its bands.", "With americium this gap may depend on the code: in our one test, of its diiodide, VASP's was 0.4 eV narrower than our DFT code's.", "HSE06 with spin–orbit coupling isn't set up here for magnets.", "Spin–orbit coupling, which is left out, splits a partly filled f shell, and may change this gap markedly.", "The remaining notes are on the crystal's structure and ground state.", "Nearly all the compounds of Am and Ra from which the hull is built are copies of like elements' compounds, so a missing competing phase is likelier than usual.", "A partly filled 5f shell has several states in r²SCAN, and a calculation can end in one that is up to 0.1 eV per atom above the lowest, with another gap and another ranking of the magnetic orders. In our tests against measurement, r²SCAN bound trivalent americium too weakly, by about 0.8 eV for each Am atom, and tetravalent by 0.4. So it can make americium divalent where it really isn't.", "The ground state's moments on plutonium and americium are the spins alone, without the orbital moments that spin–orbit coupling brings. The real moments on plutonium and americium, and their order, may be quite different, or they may vanish.", "r²SCAN can choose the wrong magnetic order, or give one to a crystal that really has none."], "caution": "The crystal's structure or ground state is in some doubt; see the notes after the results.", "structure": {"cell": {"a": 8.874}, "sites": [["Ra", "8c", 0.25, 0.25, 0.25], ["Pu", "4a", 0, 0, 0], ["Am", "4b", 0.5, 0.5, 0.5], ["O", "24e", 0.2443, 0, 0]], "relaxed_in": "r²SCAN", "starting_structure": "a guess, made by putting other elements into another crystal's structure, with its cell estimated from like compounds, by learned potentials and a fit to DFT's volumes"}, "values": {"band_gap_eV": 1.28, "gap_type": "indirect", "least_direct_gap_eV": 1.33, "band_gap_with_spin_orbit_eV": null}, "ground_state": {"method": "r²SCAN", "program": "our DFT code", "energy_above_hull_meV_per_atom": 26, "band_gap_eV": 0.16, "band_gap_with_spin_orbit_eV": 0.0, "magnetic_order": "antiferromagnetic"}, "notes_on_the_results": {"notes": ["The remaining notes are on the crystal's structure and ground state.", "In its magnetic order, a distortion shifts atoms by up to 0.06 Å, which is averaged out in the structure that is given.", "r²SCAN puts the filled 5f levels of plutonium and americium too high and the empty ones too low, so the real gap may be much wider than r²SCAN's, as it was by 1.5 to 2 eV in our tests of three dioxides."]}, "run_times": {"this_property": ["Our DFT code, HSE06 single point with band energies, 2 runs (20 atoms, 18 k-points, bands at 4 k-points, spin-polarised): 11 to 20 min each on 32 vCPUs (Intel Xeon).", "Our DFT code, PBEsol+U single point, 2 runs (20 atoms, 8 k-points, spin-polarised): 37 to 42 s each on 4 vCPUs (Intel Xeon).", "Our DFT code, PBEsol+U search for the lowest filling of the orbitals (20 atoms, 8 k-points, spin-polarised, light settings): 6.5 min on 4 vCPUs (Intel Xeon).", "Together these used 17 vCPU-hours."]}}